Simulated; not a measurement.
{"formula": "TiVO4", "space_group": "C222_1", "property": "relaxed structure and formation energy", "method": {"name": "r²SCAN+U (U = 1.4 eV on Ti and 1 eV on V)", "program": "dft", "known_error": "On oxides and halides with a U in our tests, it missed measured formation enthalpies by 0.03 eV per atom and volumes by 1% on average. Its competing phases and elements may have used any of our builds. Put on one zero, their energies agreed within 0.13 meV per atom in nine of ten, but about one magnetic run in fifty ended in another state."}, "notes": ["A learned potential took the relaxation's first steps, and DFT finished it. No distortion of lower symmetry was looked for, except any that an order of spins or orbitals brings, so the crystal may be unstable against one.", "The hull is built from a list of measured and predicted phases of these elements, in the same method. Most of those were relaxed by a learned potential and then loosely by DFT, which in a few left the potential's cell as it was.", "The energies of the metals with a U, and of O₂, F₂ and Cl₂, each have a shift that is fitted to measured formation enthalpies.", "A label such as O1 counts that element's sites, in the structure's order.", "The formation energy is relative to Ti's fitted energy, V's fitted energy and O₂'s fitted energy.", "The relaxed crystal is itself among the listed phases, one from the Materials Project.", "In our tests on six oxides and oxyhalides of Ti or V with one d electron, the gap in r²SCAN with a U was 0.1 to 0.7 eV too narrow in three, but about 0.8 too wide in the three whose measured gaps are only 0.1 to 0.2 eV.", "r²SCAN+U can choose the wrong magnetic order, or give one to a crystal that really has none.", "A U can give moments to a compound with one d electron that really has none, as it does the metal SrVO₃, and VO₂, whose ions really pair."], "caution": "Some of these results are doubtful; see the notes after them.", "structure": {"cell": {"a": 5.295, "b": 9.607, "c": 5.304}, "sites": [["Ti", "4a", 0.2399, 0, 0], ["V", "4b", 0, 0.2549, 0.25], ["O", "4b", 0, 0.0372, 0.25], ["O", "4b", 0, 0.4493, 0.25], ["O", "8c", 0.2451, 0.2098, 0.0144]], "relaxed_in": "r²SCAN+U (U = 1.4 eV on Ti and 1 eV on V)", "before_relaxation": {"source": "a calculated one from the Materials Project", "space_group": "C222_1", "cell": {"a": 5.365, "b": 9.72, "c": 5.368}, "sites": [["Ti", "4a", 0.2397, 0, 0], ["V", "4b", 0, 0.2547, 0.25], ["O", "4b", 0, 0.0378, 0.25], ["O", "4b", 0, 0.4506, 0.25], ["O", "8c", 0.2437, 0.2088, 0.0099]]}}, "values": {"formation_energy_eV_per_atom": -2.853, "energy_above_hull_meV_per_atom": 30, "band_gap_eV": 0.14, "gap_is_direct": true, "least_direct_gap_eV": 0.14, "density_g_per_cm3": 4.01, "volume_Å3_per_atom": 11.24, "magnetic_order": "ferromagnetic", "kind_of_order_is_decided_in_this_method": true, "net_moment_μB_per_formula_unit": 1.0, "dimensions_of_bonding": 3, "is_polar": false, "nearest_neighbours_Å": {"V–O": 1.85, "Ti–O": 1.87}, "neighbours": {"Ti": "6 O (2 at 1.87, 2 at 1.97 and 2 at 2.02 Å)", "V": "6 O at 1.85 to 2.09 Å [VO₆ octahedron, uneven bonds, angles 76 to 104°]", "O1": "2 Ti at 1.87 Å (158° apart) and 1 V at 2.09 Å", "O2": "1 V at 1.87 Å and 2 Ti at 1.97 Å", "O3": "2 V at 1.85 and 1.98 Å and 1 Ti at 2.02 Å"}, "shortest_distances_of_other_pairs_Å": {"Ti–V": 3.03, "Ti–Ti": 3.67, "V–V": 3.75}, "lowest_mixture_of_other_formulas": [{"formula": "TiO2", "space_group": "I4_1/amd", "share_of_atoms": 0.5, "formation_energy_eV_per_atom": -3.301, "structure_is_from": "the Materials Project"}, {"formula": "VO2", "space_group": "P2_1/c", "share_of_atoms": 0.5, "formation_energy_eV_per_atom": -2.465, "structure_is_from": "our own calculations"}], "energy_above_that_mixture_meV_per_atom": 30}, "notes_on_the_results": {"notes": ["Through its 6 O, Ti shares edges with 4 V, and corners with 4 Ti (Ti–O–Ti 151 to 158°). Through its 6 O, V shares edges with 4 Ti, and corners with 4 V (V–O–V 157°).", "Another structure of this formula, one from Alexandria in space group C2/m, lies 25 meV per atom below the crystal. That structure has a formation energy of −2.878 eV per atom and 11.7 Å³ per atom, and is listed with 12 atoms in its primitive cell. On its own mesh of k-points, that structure's gap is 1.2 eV in r²SCAN+U (a full calculation may find another magnetic order, and a gap that differs by about 1 eV).", "The TiO₂ in the mixture lies 8 meV per atom below its usual form, which is in space group P4_2/mnm (COD 9001681).", "Another structure of this formula, one from the Materials Project in space group P2_1/c, lies 25 meV per atom above the crystal.", "Occupations of the d shells' natural orbitals, out of 1 for each spin, with U = 1.4 eV on Ti and 1 eV on V: Ti, majority 0.29, 0.28, 0.19, 0.16 × 2 and minority 0.29, 0.28, 0.18, 0.16, 0.15; V, majority 0.97, 0.36, 0.28, 0.25, 0.23 and minority 0.30, 0.27, 0.19, 0.18, 0.10.", "The electrons with a U may settle in several states, and this is the lowest that a search found in this cell.", "The band gap is direct, at Γ. Both edges of the gap belong to the majority spin."]}, "run_times": {"relaxation_and_ground_state": ["r²SCAN+U single point, 8 runs (spin-polarised): from 5 s (12 atoms, 36 k-points, light settings) to 60 s (12 atoms, 288 k-points) on 4 vCPUs, summing to 2.8 min.", "r²SCAN+U single point (48 atoms, 64 k-points, spin-polarised, light settings): 73 s on 16 vCPUs (AMD EPYC).", "r²SCAN+U search for the lowest filling of the orbitals, 2 runs (12 atoms, 3×3×3 k-mesh, spin-polarised, light settings): 17 to 41 s each on 4 vCPUs.", "r²SCAN+U relaxation, 3 runs (spin-polarised): from 44 s (12 atoms, 300 k-points, 2 steps) to 1.9 min (24 atoms, 150 k-points, 2 steps) on 4 vCPUs (Intel Xeon), summing to 3.9 min.", "r²SCAN+U single point, 4 runs (12 atoms, light settings): from 12 s (144 k-points) to 22 s (144 k-points, spin-polarised) on 4 vCPUs (AMD EPYC), summing to 74 s.", "r²SCAN+U single point, 6 runs (24 atoms, spin-polarised, light settings): from 16 s (72 k-points) to 24 s (96 k-points) on 16 vCPUs (AMD EPYC), summing to 1.9 min.", "r²SCAN+U single point with band energies, 2 runs (12 atoms, 300 k-points, spin-polarised): 24 s (bands at 12 k-points) and 1.8 min (bands at 166 k-points) on 4 vCPUs (Intel Xeon).", "Together these used 95 vCPU-minutes."]}}